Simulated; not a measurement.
{"formula": "Ce2Br5", "space_group": "P2_1/m", "property": "a calculation that gave no result", "of": {"calculation": "a fit to the energies of spin orders", "settings": {"transition": "Curie"}}, "method": {"name": "a fit to the energies of spin orders, for the crystal as relaxed in r²SCAN+U (U = 1 eV on Ce)", "program": "The DFT code for the ground state"}, "notes": ["The remaining notes are on the crystal's structure and ground state.", "In our tests on UO₂, CeO₂ and CeF₃, the gap in r²SCAN+U was about 1 to 3 eV too narrow (against the measured gaps in Chen and Kaltsoyannis, J. Phys. Chem. C 126, 11426, 2022; Lukens et al., Chemical Science, 2023; and Itoh et al., Journal of Luminescence, 2009).", "r²SCAN+U can choose the wrong magnetic order, or give one to a crystal that really has none."], "caution": "The crystal's structure or ground state is in some doubt; see the notes after the results.", "structure": {"cell": {"a": 7.922, "b": 4.257, "c": 13.634, "beta": 90.73}, "sites": [["Ce", "2e", 0.0672, 0.25, 0.3388], ["Ce", "2e", 0.5719, 0.25, 0.8435], ["Br", "2e", 0.1524, 0.25, 0.5676], ["Br", "2e", 0.3091, 0.25, 0.0124], ["Br", "2e", 0.6572, 0.25, 0.6258], ["Br", "2e", 0.6661, 0.25, 0.2274], ["Br", "2e", 0.9535, 0.25, 0.8225]], "relaxed_in": "r²SCAN+U (U = 1 eV on Ce)", "starting_structure": "a calculated one from the Materials Project"}, "ground_state": {"method": "r²SCAN+U", "program": "dft", "energy_above_hull_meV_per_atom": 0, "magnetic_order": "ferromagnetic", "kind_of_order_is_decided_in_this_method": false}, "notes_on_the_results": {"notes": ["The calculation in r²SCAN+U (U = 1 eV on Ce) gave no ordering temperature. The couplings were to be fitted to the energies of collinear orders. 13 runs were made, in cells of up to 28 atoms, of which 7 are left out, for moments that changed their sizes or directions. The k-meshes have 24 to 48 points. The order's distortion, which is averaged out of the structure, is left out of these runs too. It lowers the calculated order, so the model can understate that order's stability and its ordering temperature. That leaves too few to fix the couplings, so there are no values. Spins that turn over or change size with their order don't follow a Heisenberg model.", "The remaining notes are on the crystal's structure and ground state.", "The magnetic order is undecided, since the lowest states are too close to rank with confidence.", "An order of the f orbitals shifts atoms by up to 0.03 Å, which is averaged out in the structure that is given."]}, "run_times": {"this_calculation": ["r²SCAN+U single point, 13 runs (spin-polarised): from 2.2 min to 75 min (both of those: 28 atoms, 24 k-points) on 16 vCPUs, summing to 4.6 h.", "r²SCAN+U single point, with its SCF unconverged, 3 runs (28 atoms, 24 k-points, spin-polarised): 5.5 to 31 min each on 16 vCPUs (AMD EPYC), summing to 45 min.", "Together these used 85 vCPU-hours."]}}